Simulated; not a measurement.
{"formula": "PbCrO4", "space_group": "P2_1/c", "property": "the elastic constants, and the bulk, shear and Young's moduli, in a hybrid", "method": {"name": "small strains in a hybrid, starting from the crystal as relaxed in B3LYP", "program": "dft", "run_in": "B3LYP", "as_run": ["The DFT code strained the relaxed crystal in B3LYP. Its stresses are corrected for a coarse k-mesh by runs of r²SCAN."], "by_quantity": ["bulk modulus: B3LYP, Hill's mean"], "in_general": "The crystal is strained slightly along each independent direction, in the hybrid that relaxed it and its own magnetic order. Each cell's atoms are relaxed on a coarse k-mesh, and r²SCAN's change of stress on a fine one corrects for that, except in a magnetic or correlated insulator, or where a strain nearly closes r²SCAN's gap. The moduli are Hill's means at 0 K. The DFT code relaxes the crystal and each strained cell's atoms, and gives the stresses. Our own scripts combine them and fit the constants."}, "notes": ["The DFT code strained the relaxed crystal in B3LYP. Its stresses are corrected for a coarse k-mesh by runs of r²SCAN."], "caution": "Some of these results are doubtful; see the notes after them.", "structure": {"cell": {"a": 6.986, "b": 7.717, "c": 8.837, "beta": 126.62}, "sites": [["Pb", "4e", 0.1925, 0.1215, 0.2864], ["Cr", "4e", 0.3149, 0.6648, 0.2019], ["O", "4e", 0.1531, 0.6569, 0.6254], ["O", "4e", 0.1796, 0.522, 0.2436], ["O", "4e", 0.3498, 0.5918, 0.0425], ["O", "4e", 0.4183, 0.2057, 0.1119]], "relaxed_in": "B3LYP", "starting_structure": "a measured one from the Crystallography Open Database"}, "values": {"bulk_modulus_in_GPa": 25, "shear_modulus_in_GPa": 14, "Young's_modulus_in_GPa": 36}, "notes_on_the_results": {"notes": ["Elastic constants in GPa (atoms relaxed under strains of about 1%, x along a and y in the plane of a and b): C₁₁ = 78.1, C₁₂ = 4.2, C₁₃ = 16.9, C₂₂ = 31.9, C₂₃ = 26.7, C₃₃ = 44.7, C₄₄ = 21.7, C₅₅ = 12.5, C₆₆ = 15.8, C₁₅ = 0.0, C₂₅ = −5.6, C₃₅ = −3.0, C₄₆ = −6.3.", "A polycrystal, by Hill's mean: bulk modulus 25.4 GPa, shear modulus 14.1 GPa, Young's modulus 35.7 GPa, Poisson's ratio 0.27. The crystal is so anisotropic that the mean is only a rough guide, since Reuss's and Voigt's bounds put the shear modulus between 11.1 and 17.1 GPa.", "Held at the hybrid's lattice and not its own, and with its atoms relaxed, r²SCAN gives a bulk modulus of 17.7 GPa and a shear modulus of 12.1 GPa."]}, "run_times": {"this_calculation": ["r²SCAN relaxation in a fixed cell for the elastic constants, 9 runs (24 atoms, 48 k-points): from 21 s to 2.0 min (both of those: 6 steps) on 16 vCPUs, summing to 6.2 min.", "B3LYP relaxation in a fixed cell for the elastic constants, 8 runs (24 atoms, 20 k-points): from 41 s (4 steps) to 1.9 min (5 steps) on 16 vCPUs, summing to 9.3 min.", "r²SCAN single point for the elastic constants, 12 runs (24 atoms): from 23 s (20 k-points) to 58 s (48 k-points) on 4 vCPUs (Intel Xeon), summing to 6.8 min.", "r²SCAN single point for the elastic constants, 4 runs (24 atoms, 48 k-points): 14 to 37 s each on 16 vCPUs (Intel Xeon), summing to 85 s.", "Together these used 5.0 vCPU-hours."]}}